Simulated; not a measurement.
{"material": "amorphous Si oxynitride with 42% N", "nominal_atomic_percent": {"N": 26.17, "O": 36.14, "Si": 37.69}, "how_its_cells_were_made": "The learned potential PET-MAD-S 1.6 cooled 6 melts of about 100 atoms (starting temperature 3800 to 4300 K) at 83 to 95 K/ps, with its pressure corrected to DFT's, to 45% of their starting temperature, and then to 300 K in a few ps. VASP, in r²SCAN+rVV10 without spin, then relaxed each glass's atoms and volume at 0 K. Springs kept the hot anions from pairing. So fast a quench leaves more disorder than a real glass has, and the composition may really crystallise or unmix.", "cell": "Number 4 of 6. One cell's values scatter about the glass's.", "atoms_in_the_cell": {"N": 26, "O": 37, "Si": 38}, "structure": {"method": "A learned potential's quench, last relaxed in r²SCAN+rVV10 by our DFT code.", "cubic_cell_side_angstrom": 10.848, "positions_angstrom": {"N": [[2.71, 5.36, 6.76], [9.69, 8.83, 8.09], [10.55, 3.74, 5.94], [0.89, 4.37, 9.45], [5.38, 5.69, 6.12], [1.22, 9.18, 4.14], [9.05, 4.24, 8.61], [1.64, 2.24, 7.69], [9.99, 5.58, 0.54], [9.78, 6.29, 6.72], [3.52, 4.66, 4.17], [7.84, 4.74, 6.2], [7.63, 7.46, 5.01], [4.14, 3.36, 6.79], [7.9, 6.59, 2.19], [9.46, 0.8, 7.5], [7.67, 10.24, 6.51], [1.12, 7.94, 0.17], [6.8, 7.65, 7.35], [3.25, 8.85, 1.05], [10.07, 7.98, 3.32], [5.75, 5.27, 0.81], [7.05, 2.45, 7.39], [0.99, 6.37, 4.93], [9.48, 5.37, 3.6], [1.99, 6.63, 2.5]], "O": [[9.51, 10.56, 10.09], [5.48, 9.25, 5.59], [4.9, 0.47, 10.36], [3.2, 10.46, 5.49], [3.58, 1.65, 1.51], [4.03, 0.83, 8.0], [5.64, 7.95, 1.69], [0.76, 0.76, 5.6], [2.53, 2.47, 10.23], [1.2, 7.64, 7.4], [4.05, 8.89, 3.53], [8.28, 1.87, 9.69], [5.3, 10.6, 1.93], [2.71, 4.14, 1.57], [8.05, 3.95, 1.43], [0.95, 2.16, 1.56], [6.66, 3.76, 9.87], [4.6, 5.16, 8.91], [6.01, 3.58, 4.62], [4.87, 9.3, 8.57], [5.65, 6.02, 3.42], [7.95, 1.92, 5.22], [10.32, 0.06, 2.97], [3.21, 7.81, 5.77], [0.07, 1.75, 9.72], [9.86, 9.66, 5.42], [1.05, 10.56, 0.92], [2.0, 0.66, 3.31], [6.02, 2.33, 1.12], [0.97, 4.23, 3.48], [5.75, 7.21, 9.86], [7.29, 9.27, 9.46], [9.22, 8.19, 0.0], [10.41, 6.61, 9.26], [2.06, 2.77, 5.26], [3.41, 6.33, 0.07], [2.56, 10.14, 9.63]], "Si": [[10.4, 9.55, 3.9], [10.46, 7.17, 0.02], [2.0, 6.82, 6.24], [8.89, 9.17, 9.62], [5.0, 1.07, 1.02], [8.7, 6.96, 3.7], [5.16, 4.99, 4.52], [4.59, 9.14, 2.04], [7.9, 1.1, 6.67], [0.77, 2.33, 6.16], [7.05, 6.29, 6.26], [1.82, 10.71, 4.69], [10.48, 7.34, 7.74], [10.24, 4.91, 9.72], [3.98, 9.06, 5.12], [6.95, 8.76, 6.01], [9.4, 4.72, 6.95], [0.81, 0.67, 2.19], [2.94, 4.06, 5.64], [2.42, 2.65, 1.01], [10.83, 4.92, 4.59], [7.11, 3.25, 5.78], [7.72, 3.13, 8.84], [6.16, 8.32, 8.78], [4.87, 5.95, 10.32], [4.08, 10.56, 9.2], [2.5, 7.28, 0.99], [6.62, 3.78, 0.65], [8.95, 5.25, 1.9], [4.32, 5.04, 7.33], [0.94, 7.52, 3.66], [2.33, 4.94, 2.93], [9.58, 1.06, 9.22], [9.35, 10.01, 6.9], [3.3, 2.12, 7.5], [6.24, 6.48, 1.99], [1.21, 2.8, 9.29], [1.95, 9.49, 0.15]]}}, "density": {"method": "The volume that VASP's r²SCAN+rVV10 gave after the learned potential's quench.", "known_error": "It was 4% from the measured density (root mean square) in 45 oxide glasses and dense films.", "g_per_cm3": 2.63}, "thermal_conductivity": {"method": "Calculated by the harmonic theory of Allen and Feldman, in r²SCAN+rVV10 without spin, by our plane-wave PAW DFT code. That relaxed the cell's atoms again at its volume, to 0.003 eV/Å, and found its force constants by perturbation theory, at 500 eV and Γ. They were interpolated to 4×4×4 wavevectors, with the long-ranged forces of the Born charges. A mode's diffusivity sums its couplings to the others by the heat flux, and we gave that sum's delta function a Gaussian's standard deviation of 1.6 meV, which is four spacings of the lower half of the modes. The modes have Bose–Einstein statistics, and the structure is frozen at every temperature. Anharmonicity, the long free paths of sound waves, any electrons' heat and a film's interfaces are left out.", "known_error": "It usually reads low, and it failed its check on films. For about 55 bulk oxide glasses at room temperature, it gave a median 0.8 of the measured value, and 0.65 to 1.1 for eight in ten. About a quarter of those were measured as diffusivities, which we multiplied by our own heat capacities. For 19 oxide and nitride films the median was 0.8 too, but that range was 0.5 to 1.6, and it predicted the changes between one laboratory's films no better than assuming none. In–Zn and In–Ga–Zn oxides read 0.45 to 0.75, and no oxide of Hf or Zr could be checked. Other temperatures are nearly unchecked, and the cold values can be much lower still, as Si₃N₄'s was at 100 K.", "at_300_k_w_per_m_k": 1.13, "along_x_y_and_z_at_300_k_w_per_m_k": [1.06, 1.28, 1.04], "by_temperature_w_per_m_k": {"100 K": 0.472, "150 K": 0.716, "200 K": 0.895, "250 K": 1.03, "300 K": 1.13, "400 K": 1.27, "500 K": 1.35, "600 K": 1.41}}, "dielectric_response": {"method": "Perturbation theory in r²SCAN+rVV10 by our DFT code, on a shifted 2×2×2 mesh, with the ions' part from the harmonic modes at Γ. One soft mode can dominate that part in a cell.", "known_error": "These weren't themselves checked against measurements. In 356 oxide cells both constants were a median 2% above those of a method in VASP, whose static constant erred by about 25% against measured oxides. That one was 1.6 to 1.8 times too high for five of nine films with much La or Zr, and only 0.4 to 0.6 of the four highest measured constants, those of Nb₂O₅, SrTa₂O₆, LaLuO₃ and a bismuth borate.", "electronic_dielectric_constant": 2.91, "static_dielectric_constant": 5.68, "mean_born_charges_e": {"N": -2.13, "O": -1.79, "Si": 3.2}}, "run_times": ["r²SCAN+rVV10 relaxation, perturbation theory with a field and Allen–Feldman sums in our DFT code (101 atoms): 402 s on 16 vCPUs (AMD EPYC)."]}